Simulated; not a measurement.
{"formula": "Fe3CuN", "space_group": "Pm-3m", "property": "relaxed structure and formation energy", "method": {"name": "r²SCAN", "program": "dft", "known_error": "On magnetic metals in our tests, it missed measured formation enthalpies by 0.08 eV per atom and volumes by 2% on average. Its competing phases and elements may have used any of our builds. Put on one zero, their energies agreed within 0.13 meV per atom in nine of ten, but about one magnetic run in fifty ended in another state."}, "notes": ["A learned potential took the relaxation's first steps, and DFT finished it. No distortion of lower symmetry was looked for, except any that an order of spins or orbitals brings, so the crystal may be unstable against one.", "The hull is built from a list of measured and predicted phases of these elements, in the same method. Most of those were relaxed by a learned potential and then loosely by DFT, which in a few left the potential's cell as it was.", "In our tests the cohesive energies of 22 transition metals missed by 0.4 eV per atom on average, and a compound carries its elements' errors in proportion.", "The states at the Fermi level are averaged over about 0.1 eV.", "The formation energy is relative to ferromagnetic bcc Fe, fcc Cu and N₂ molecules.", "Our list of phases has no other structure of this formula, so none was compared.", "r²SCAN can give a metal moments that are too large, or that the real one lacks, and can choose the wrong order."], "values": {"formation_energy_eV_per_atom": -0.003, "energy_above_hull_meV_per_atom": 70, "cohesive_energy_eV_per_atom": 4.54, "band_gap_eV": 0.0, "states_at_fermi_level_per_eV_per_atom": 0.63, "unenhanced_sommerfeld_coefficient_mJ_per_K2_per_mol_of_atoms": 1.48, "density_g_per_cm3": 7.51, "volume_Å3_per_atom": 10.84, "magnetic_order": "ferromagnetic", "kind_of_order_is_decided_in_this_method": true, "net_moment_μB_per_formula_unit": 7.98, "dimensions_of_bonding": 3, "is_polar": false, "nearest_neighbours_Å": {"Fe–N": 1.89, "Fe–Cu": 2.68}, "neighbours": {"Fe": "2 N at 1.89 Å (180° apart), 8 Fe at 2.68 Å and 4 Cu at 2.68 Å", "Cu": "12 Fe at 2.68 Å [cuboctahedron]", "N": "6 Fe at 1.89 Å [NFe₆ octahedron]"}, "shortest_distances_of_other_pairs_Å": {"Cu–Cu": 3.78}, "lowest_mixture_of_other_formulas": [{"formula": "Fe8N", "space_group": "I4/mmm", "share_of_atoms": 0.514, "formation_energy_eV_per_atom": -0.06, "structure_is_from": "the Materials Project"}, {"formula": "FeN", "space_group": "F-43m", "share_of_atoms": 0.286, "formation_energy_eV_per_atom": -0.15, "structure_is_from": "the Materials Project"}, {"formula": "Cu", "share_of_atoms": 0.2}], "energy_above_that_mixture_meV_per_atom": 70}, "structure": {"cell": {"a": 3.785}, "sites": [["Fe", "3c", 0, 0.5, 0.5], ["Cu", "1a", 0, 0, 0], ["N", "1b", 0.5, 0.5, 0.5]], "relaxed_in": "r²SCAN", "before_relaxation": {"source": "a calculated one, made by putting other elements into a structure from the Materials Project or the Crystallography Open Database and relaxing it with the learned potential PET-OMat", "space_group": "Pm-3m", "cell": {"a": 3.778}, "sites": [["Fe", "3c", 0, 0.5, 0.5], ["Cu", "1a", 0, 0, 0], ["N", "1b", 0.5, 0.5, 0.5]]}}, "notes_on_the_results": {"notes": ["The relaxed crystal is itself among the listed phases, one built by analogy with a form of Ni₃CuN."]}, "run_times": {"relaxation_and_ground_state": ["r²SCAN single point, 15 runs: from 3 s (5 atoms, 256 k-points, spin-polarised) to 34 s (10 atoms, 432 k-points, spin-polarised, light settings) on 4 vCPUs, summing to 3.5 min.", "r²SCAN relaxation (5 atoms, 686 k-points, spin-polarised, 5 steps): 3 s on one H100 GPU.", "r²SCAN relaxation, 2 runs (spin-polarised): 12 s (10 atoms, 7×7×7 k-mesh, 5 steps) and 21 s (20 atoms, 196 k-points, 7 steps) on 16 vCPUs (AMD EPYC).", "r²SCAN relaxation, 2 runs (10 atoms, 7×7×7 k-mesh, spin-polarised): 30 s (13 steps) and 32 s (5 steps) on 4 vCPUs.", "r²SCAN single point with band energies (5 atoms, 1,458 k-points, bands at 140 k-points, spin-polarised): 19 s on 4 vCPUs (Intel Xeon 6975P-C).", "Together these used 28 vCPU-minutes and 3 s of an H100."]}}